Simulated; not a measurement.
{"formula": "Ca2Rh3", "space_group": "Cmce", "property": "plasma frequency and Fermi velocity", "method": {"name": "r²SCAN", "program": "The DFT code and BoltzTraP2 26.3.1", "known_error": "In our tests on 28 metals, its plasma frequencies missed the measured ones by 13% in the median and were mostly too high, most of all in the magnets Fe and FeSn, at 1.7 and 2.6 times the measured."}, "notes": ["BoltzTraP2 interpolated the bands from 1222 irreducible k-points. The sums over the Fermi surface are at 300 K, without spin–orbit coupling. The plasma frequency is Drude's, unscreened. All electrons are taken to have one mean free path λ, which isn't calculated. Correlations that make electrons heavier are left out.", "These are the figures of the magnetic order that is given, and can change much with that order."], "caution": "The crystal's structure or ground state is in some doubt; see the notes after the results.", "structure": {"cell": {"a": 5.234, "b": 9.982, "c": 7.776}, "sites": [["Ca", "8f", 0, 0.1547, 0.401], ["Rh", "4a", 0, 0, 0], ["Rh", "8e", 0.25, 0.4061, 0.25]], "relaxed_in": "r²SCAN", "starting_structure": "a calculated one from the Alexandria database"}, "values": {"plasma_frequency_eV": 3.59, "rms_fermi_velocity_1e5_m_per_s": 4.19, "resistivity_times_mean_free_path_1e-16_ohm_m2": 17.6, "lowest_plasma_frequency_eV": 1.45, "highest_plasma_frequency_eV": 5.15, "resistivity_times_mean_free_path_along_best_axis_1e-16_ohm_m2": 9.37, "resistivity_times_mean_free_path_along_worst_axis_1e-16_ohm_m2": 88.9, "spin_polarisation_of_current_percent": -1}, "ground_state": {"method": "r²SCAN", "program": "dft", "energy_above_hull_meV_per_atom": 72, "magnetic_order": "ferromagnetic", "kind_of_order_is_decided_in_this_method": false}, "notes_on_the_results": {"notes": ["The plasma frequency is 5.15 eV along a, 3.18 along c and 1.45 along b, with a root mean square of 3.59.", "The resistivity times λ is 9.37 × 10⁻¹⁶ Ω m² along a, 19.2 along c and 88.9 along b, with a harmonic mean of 17.6.", "The mean plasma frequency is 2.52 eV for the majority spin and 2.56 eV for the minority spin, which add in squares. In these sums the two spins have 0.23 and 0.34 states per eV and atom, with root-mean-square velocities of 4.66 and 3.84 × 10⁵ m/s. With one relaxation time, the current's spin polarisation is 1%, in favour of the minority spin.", "The remaining notes are on the crystal's structure and ground state.", "The magnetic order is undecided, since the lowest states are too close to rank with confidence. DFT often gives a metal weak moments that the real one lacks, so this one's may not be real."]}, "run_times": {"this_property": ["r²SCAN single point with band energies, 9 runs (10 atoms, 480 k-points, spin-polarised): from 19 s (bands at 75 k-points) to 69 s (bands at 320 k-points) on 16 vCPUs, summing to 6.2 min.", "BoltzTraP2, band interpolation and Boltzmann transport, 4 runs (10 atoms, 19 bands): from 6 s (75 irreducible k-points) to 13 s (1,222 irreducible k-points) on 4 vCPUs (Intel Xeon), summing to 33 s.", "Together these used 1.7 vCPU-hours."]}}